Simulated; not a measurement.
{"formula": "Ti3Ni2Au", "space_group": "P-3m1", "property": "altermagnetism and spin splitting", "method": {"name": "r²SCAN", "program": "dft", "known_error": "Its classing of a given order agreed with a second analysis for all 137 antiferromagnets in our tests, so it is as sure as the calculated order and structure."}, "notes": ["The values leave out spin–orbit coupling.", "The remaining notes are on the crystal's structure and ground state.", "r²SCAN can give a metal moments that are too large, or that the real one lacks, and can choose the wrong order."], "values": {"is_altermagnet": false, "largest_spin_moment_within_a_sphere_μB": 0.97}, "structure": {"cell": {"a": 4.281, "c": 5.414}, "sites": [["Ti", "1a", 0, 0, 0], ["Ti", "2d", "1/3", "2/3", 0.2365], ["Ni", "2d", "1/3", "2/3", 0.7399], ["Au", "1b", 0, 0, 0.5]], "relaxed_in": "r²SCAN", "starting_structure": "a calculated one from the Alexandria database"}, "ground_state": {"method": "r²SCAN", "program": "dft", "energy_above_hull_meV_per_atom": 48, "magnetic_order": "antiferromagnetic"}, "notes_on_the_results": {"notes": ["In the calculated order, spins are parallel out to 4.28 Å, and opposed in all of the Ti1–Ti1 pairs at 5.41 Å and in all at 6.90 Å. That leaves out the Ti atoms with smaller moments. An element's sites are numbered as they come in the structure. The real crystal's pattern can be another.", "It isn't an altermagnet, since a translation takes one spin's atoms to the other's, which makes the two spins' bands the same at every k-point. None of the orders that were searched is one."]}}